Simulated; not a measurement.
{"formula": "VCuSn4", "space_group": "P4/mcc", "property": "magnetic ground state among collinear orders", "method": {"name": "r²SCAN", "program": "dft", "known_error": "On metals of V to Ni other than oxides and halides in our tests, it told rightly whether a magnet has a net moment or is an antiferromagnet in 82 of 96, made strong magnets' net moments 14% too large on average, and gave moments to 13 of 22 that have no magnetic order. Its competing phases and elements may have used any of our builds. Put on one zero, their energies agreed within 0.13 meV per atom in nine of ten, but about one magnetic run in fifty ended in another state."}, "notes": ["The moments are spins alone, and a site's is that within a sphere whose radius is about 0.4 of its atom's shortest bond.", "The values with spin–orbit coupling rest on a further run, with no atom moved and the spins started along c. All the others leave it out.", "r²SCAN puts grey tin, the reference for Sn, about 0.1 eV per atom too far below white tin, the metal (against the real difference in Mehl et al., arXiv:2010.07168). So a metal's formation energy can be about 0.1 eV too high for each Sn atom, as our fit to measured intermetallics also finds, with a wide scatter. That changes its energy above the hull only where elemental Sn is a competing phase.", "Plain r²SCAN's moments in the antiferromagnetic metals that we tested were about right where the measured ones are large, but 1 to 2 μB too high where those are about 2 μB or less. Plain r²SCAN also gives moments, small or large, to many metals that have no magnetic order."], "caution": "Some of these results are doubtful; see the notes after them.", "structure": {"cell": {"a": 6.735, "c": 5.432}, "sites": [["V", "2a", 0, 0, 0.25], ["Cu", "2c", 0.5, 0.5, 0.25], ["Sn", "8m", 0.1568, 0.337, 0]], "relaxed_in": "r²SCAN", "starting_structure": "a calculated one from the Alexandria database"}, "values": {"magnetic_order": "antiferromagnetic", "kind_of_order_is_decided_in_this_method": true, "net_moment_μB_per_formula_unit": 0.0, "site_moments_μB": {"V": [1.72, -1.72]}, "with_spin_orbit": {"sizes_of_spin_moments_μB": {"V": 1.76}}, "without_it_on_the_same_k_points": {"sizes_of_spin_moments_μB": {"V": 1.76}}, "list_of_orders": [{"order": "the ground state's order (spins opposed in all of the V–V pairs at 2.69 Å)", "energy_meV_per_magnetic_atom": -24}, {"order": "no moments", "energy_meV_per_magnetic_atom": 0}]}, "ground_state": {"method": "r²SCAN", "program": "dft", "energy_above_hull_meV_per_atom": 115}, "notes_on_the_results": {"notes": ["By their coarse meshes of k-points, the list's energies can be several meV off.", "Spins are opposed in all of the V–V pairs at 2.72 Å. The spins form alternating (001) layers, 2.7 Å apart. Only some starts reach its moments, and DFT often gives such a metal moments that the real one lacks, so this one's may not be real.", "This is the lowest state found from 12 collinear starts. The list's distances and energies, per V, are from rougher runs with fewer k-points, on the structure relaxed from parallel spins. With the two compared states relaxed and with the full k-points, this state lies 46 meV per V below the state without moments."]}}